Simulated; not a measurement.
{"material": "amorphous Hf₀.₆Zr₀.₄O₂ on GaN", "family": "amorphous insulators on GaN and silicon carbide", "design": {"channel": "GaN", "host": "Hf", "guest": "Zr", "share": 0.4, "nitrogen": 0}, "what": "one periodic stack of amorphous Hf₀.₆Zr₀.₄O₂ and GaN(0001), with two interfaces", "formula": "Ga120Hf21Zr14H18N120O79", "method": "Quenched from the melt with the learned potential PET-MAD, and partly relaxed in r²SCAN with the channel's inner planes held. The barriers use this stack's line-up, HSE06 edges for the channel, and dielectric-dependent PBE0 edges for the vibrating glass. The channel is two mirrored halves, whose backs are capped with hydrogen and face each other across a gap.", "check_against_measurements": {"summary": "Barriers for holes were compared with 18 photoemission values from three groups, mostly of simple oxides on GaN. A change of insulator within one group's values was 0.63 eV off, against 1.03 eV for predicting no change, but among the metal oxides alone it was hardly better than predicting no change. Barriers for electrons failed the same check (1.6 eV off, no better than no change), and oxynitrides, the interface's own dipole and the other properties are unchecked.", "properties": {"barrier for holes": {"bar": "missed, with an error in a change of 0.63 eV, where 0.5 was allowed and predicting no change gives 1.03", "least_change_taken_as_resolved": "0.65 eV"}}, "failed": {"barrier for electrons": "an error in a change of 1.63 eV, against a bar of 0.50 and 1.60 for predicting no change"}}, "known_limit": "Against 12 measured cases on GaN and SiC, ten of this method's conduction edges were within about 0.8 eV, as often high as low. MgO's was about 3 eV too low, and that of an oxide of Al and Ti 1.5 eV too high. So a change in the barrier for electrons between insulators was no better than predicting none.", "caveats": ["By our own rule, a cell is partly crystallised if its cations' strongest Bragg peak is over half a perfect crystal's. Glassy ones have 0.15 to 0.4 of it, and some lie between.", "The hybrid's gaps of these glasses can miss those of real films by about 2 eV either way. Silica's is 9.9 eV against a measured 8.9 (Afanas'ev and Stesmans, 2000), and MgO's barriers on GaN are 2.3 eV for holes and 0.1 for electrons, against a measured 1.2 and 2.8 (Supardan and colleagues, 2019)."], "against_photoemission": "This very pair wasn't compared. In the check's HfO₂ on GaN, the barrier for holes is 0.31 eV above the median of 2 series of measurements (whose values span 1.3 eV). This design may miss by another amount.", "quench_ps": 13.8, "partly_crystallised": false, "strongest_bragg_peak_of_the_cations": 0.288, "barriers_ev": {"electrons": 1.105, "holes": 1.538}, "r2scan_gap_at_one_k_point_ev": 2.428, "largest_force_left_ev_angstrom": 0.04, "structure_from_learned_potential": {"lattice_angstrom": [[9.567, 5.524, 0.0], [-9.567, 5.524, 0.0], [0.0, 0.0, 45.284]], "sites_fractional": [["Ga", 0.9998, 0.4954, 0.6188], ["Ga", 0.171, 0.8277, 0.6183], ["Ga", 0.0005, 0.0008, 0.6203], ["Ga", 0.1652, 0.3287, 0.6198], ["Ga", 0.3344, 0.663, 0.6208], ["Ga", 0.3303, 0.1599, 0.6206], ["Ga", 0.5052, 0.4998, 0.6215], ["Ga", 0.6689, 0.8367, 0.62], ["Ga", 0.4963, 0.9954, 0.6172], ["Ga", 0.6673, 0.3309, 0.6202], ["Ga", 0.8382, 0.6669, 0.6195], ["Ga", 0.8314, 0.1647, 0.6172], ["N", 0.1681, 0.6596, 0.6049], ["N", 0.3316, 0.9968, 0.6041], ["N", 0.1671, 0.164, 0.6057], ["N", 0.3358, 0.4955, 0.6068], ["N", 0.4996, 0.829, 0.6051], ["N", 0.4982, 0.3303, 0.607], ["N", 0.6702, 0.6685, 0.6065], ["N", 0.8337, 0.9986, 0.6048], ["N", 0.6636, 0.1649, 0.6047], ["N", 0.8343, 0.4989, 0.6054], ["N", 0.0046, 0.8334, 0.6062], ["N", 0.9998, 0.3305, 0.6045], ["Ga", 0.1672, 0.6655, 0.5621], ["Ga", 0.3329, 0.9998, 0.5617], ["Ga", 0.1668, 0.1661, 0.5627], ["Ga", 0.3339, 0.4994, 0.5631], ["Ga", 0.4999, 0.8323, 0.5622], ["Ga", 0.4994, 0.3329, 0.5632], ["Ga", 0.6669, 0.6671, 0.5628], ["Ga", 0.8335, 0.9996, 0.5621], ["Ga", 0.6662, 0.167, 0.5619], ["Ga", 0.8335, 0.4998, 0.5624], ["Ga", 0.0007, 0.8335, 0.5627], ["Ga", 0.0006, 0.3334, 0.5619], ["N", 0.0, 0.5, 0.5481], ["N", 0.1667, 0.8333, 0.5481], ["N", 0.0, 0.0, 0.5481], ["N", 0.1667, 0.3333, 0.5481], ["N", 0.3333, 0.6667, 0.5481], ["N", 0.3333, 0.1667, 0.5481], ["N", 0.5, 0.5, 0.5481], ["N", 0.6667, 0.8333, 0.5481], ["N", 0.5, 0.0, 0.5481], ["N", 0.6667, 0.3333, 0.5481], ["N", 0.8333, 0.6667, 0.5481], ["N", 0.8333, 0.1667, 0.5481], ["Ga", 0.0, 0.5, 0.5049], ["Ga", 0.1667, 0.8333, 0.5049], ["Ga", 0.0, 0.0, 0.5049], ["Ga", 0.1667, 0.3333, 0.5049], ["Ga", 0.3333, 0.6667, 0.5049], ["Ga", 0.3333, 0.1667, 0.5049], ["Ga", 0.5, 0.5, 0.5049], ["Ga", 0.6667, 0.8333, 0.5049], ["Ga", 0.5, 0.0, 0.5049], ["Ga", 0.6667, 0.3333, 0.5049], ["Ga", 0.8333, 0.6667, 0.5049], ["Ga", 0.8333, 0.1667, 0.5049], ["N", 0.1667, 0.6667, 0.4907], ["N", 0.3333, 1.0, 0.4907], ["N", 0.1667, 0.1667, 0.4907], ["N", 0.3333, 0.5, 0.4907], ["N", 0.5, 0.8333, 0.4907], ["N", 0.5, 0.3333, 0.4907], ["N", 0.6667, 0.6667, 0.4907], ["N", 0.8333, 1.0, 0.4907], ["N", 0.6667, 0.1667, 0.4907], ["N", 0.8333, 0.5, 0.4907], ["N", 0.0, 0.8333, 0.4907], ["N", 1.0, 0.3333, 0.4907], ["Ga", 0.1667, 0.6667, 0.4475], ["Ga", 0.3333, 1.0, 0.4475], ["Ga", 0.1667, 0.1667, 0.4475], ["Ga", 0.3333, 0.5, 0.4475], ["Ga", 0.5, 0.8333, 0.4475], ["Ga", 0.5, 0.3333, 0.4475], ["Ga", 0.6667, 0.6667, 0.4475], ["Ga", 0.8333, 1.0, 0.4475], ["Ga", 0.6667, 0.1667, 0.4475], ["Ga", 0.8333, 0.5, 0.4475], ["Ga", 0.0, 0.8333, 0.4475], ["Ga", 1.0, 0.3333, 0.4475], ["N", 0.0, 0.5, 0.4334], ["N", 0.1667, 0.8333, 0.4334], ["N", 0.0, 0.0, 0.4334], ["N", 0.1667, 0.3333, 0.4334], ["N", 0.3333, 0.6667, 0.4334], ["N", 0.3333, 0.1667, 0.4334], ["N", 0.5, 0.5, 0.4334], ["N", 0.6667, 0.8333, 0.4334], ["N", 0.5, 0.0, 0.4334], ["N", 0.6667, 0.3333, 0.4334], ["N", 0.8333, 0.6667, 0.4334], ["N", 0.8333, 0.1667, 0.4334], ["Ga", 0.0, 0.5, 0.3902], ["Ga", 0.1667, 0.8333, 0.3902], ["Ga", 0.0, 0.0, 0.3902], ["Ga", 0.1667, 0.3333, 0.3902], ["Ga", 0.3333, 0.6667, 0.3902], ["Ga", 0.3333, 0.1667, 0.3902], ["Ga", 0.5, 0.5, 0.3902], ["Ga", 0.6667, 0.8333, 0.3902], ["Ga", 0.5, 0.0, 0.3902], ["Ga", 0.6667, 0.3333, 0.3902], ["Ga", 0.8333, 0.6667, 0.3902], ["Ga", 0.8333, 0.1667, 0.3902], ["N", 0.1667, 0.6667, 0.376], ["N", 0.3333, 1.0, 0.376], ["N", 0.1667, 0.1667, 0.376], ["N", 0.3333, 0.5, 0.376], ["N", 0.5, 0.8333, 0.376], ["N", 0.5, 0.3333, 0.376], ["N", 0.6667, 0.6667, 0.376], ["N", 0.8333, 1.0, 0.376], ["N", 0.6667, 0.1667, 0.376], ["N", 0.8333, 0.5, 0.376], ["N", 0.0, 0.8333, 0.376], ["N", 1.0, 0.3333, 0.376], ["H", 0.3333, 1.0, 0.3535], ["H", 0.1667, 0.1667, 0.3535], ["H", 0.3333, 0.5, 0.3535], ["H", 0.5, 0.8333, 0.3535], ["H", 0.6667, 0.6667, 0.3535], ["H", 0.6667, 0.1667, 0.3535], ["H", 0.8333, 0.5, 0.3535], ["H", 0.0, 0.8333, 0.3535], ["H", 1.0, 0.3333, 0.3535], ["Ga", 0.9977, 0.4976, 0.999], ["Ga", 0.1652, 0.8309, 0.0005], ["Ga", 0.9991, 0.9966, 0.9997], ["Ga", 0.169, 0.3341, 0.9989], ["Ga", 0.3313, 0.6681, 0.9996], ["Ga", 0.3298, 0.1669, 0.0026], ["Ga", 0.4995, 0.4965, 0.9997], ["Ga", 0.6644, 0.8316, 0.9987], ["Ga", 0.4996, 0.9994, 0.0009], ["Ga", 0.6619, 0.326, 0.0009], ["Ga", 0.8317, 0.662, 0.0003], ["Ga", 0.8325, 0.1646, 0.0006], ["N", 0.1634, 0.6646, 0.0143], ["N", 0.3314, 0.9984, 0.0142], ["N", 0.1617, 0.1659, 0.0149], ["N", 0.334, 0.5002, 0.0129], ["N", 0.4995, 0.8331, 0.0147], ["N", 0.4986, 0.3315, 0.0152], ["N", 0.6652, 0.6646, 0.0132], ["N", 0.832, 0.996, 0.0137], ["N", 0.6667, 0.164, 0.0148], ["N", 0.8295, 0.4942, 0.0142], ["N", 0.9973, 0.8301, 0.014], ["N", 0.0022, 0.3339, 0.0135], ["Ga", 0.1661, 0.6662, 0.0571], ["Ga", 0.3332, 0.9994, 0.0575], ["Ga", 0.1654, 0.1668, 0.0576], ["Ga", 0.3334, 0.5, 0.0567], ["Ga", 0.5002, 0.8331, 0.0572], ["Ga", 0.5003, 0.3336, 0.0578], ["Ga", 0.6666, 0.6668, 0.0567], ["Ga", 0.833, 0.999, 0.0569], ["Ga", 0.6669, 0.1663, 0.0576], ["Ga", 0.8332, 0.4992, 0.0571], ["Ga", 0.9997, 0.8332, 0.0572], ["Ga", 0.0009, 0.3339, 0.0568], ["N", 0.0, 0.5, 0.0715], ["N", 0.1667, 0.8333, 0.0715], ["N", 0.0, 0.0, 0.0715], ["N", 0.1667, 0.3333, 0.0715], ["N", 0.3333, 0.6667, 0.0715], ["N", 0.3333, 0.1667, 0.0715], ["N", 0.5, 0.5, 0.0715], ["N", 0.6667, 0.8333, 0.0715], ["N", 0.5, 0.0, 0.0715], ["N", 0.6667, 0.3333, 0.0715], ["N", 0.8333, 0.6667, 0.0715], ["N", 0.8333, 0.1667, 0.0715], ["Ga", 0.0, 0.5, 0.1147], ["Ga", 0.1667, 0.8333, 0.1147], ["Ga", 0.0, 0.0, 0.1147], ["Ga", 0.1667, 0.3333, 0.1147], ["Ga", 0.3333, 0.6667, 0.1147], ["Ga", 0.3333, 0.1667, 0.1147], ["Ga", 0.5, 0.5, 0.1147], ["Ga", 0.6667, 0.8333, 0.1147], ["Ga", 0.5, 0.0, 0.1147], ["Ga", 0.6667, 0.3333, 0.1147], ["Ga", 0.8333, 0.6667, 0.1147], ["Ga", 0.8333, 0.1667, 0.1147], ["N", 0.1667, 0.6667, 0.1288], ["N", 0.3333, 1.0, 0.1288], ["N", 0.1667, 0.1667, 0.1288], ["N", 0.3333, 0.5, 0.1288], ["N", 0.5, 0.8333, 0.1288], ["N", 0.5, 0.3333, 0.1288], ["N", 0.6667, 0.6667, 0.1288], ["N", 0.8333, 1.0, 0.1288], ["N", 0.6667, 0.1667, 0.1288], ["N", 0.8333, 0.5, 0.1288], ["N", 0.0, 0.8333, 0.1288], ["N", 1.0, 0.3333, 0.1288], ["Ga", 0.1667, 0.6667, 0.1721], ["Ga", 0.3333, 1.0, 0.1721], ["Ga", 0.1667, 0.1667, 0.1721], ["Ga", 0.3333, 0.5, 0.1721], ["Ga", 0.5, 0.8333, 0.1721], ["Ga", 0.5, 0.3333, 0.1721], ["Ga", 0.6667, 0.6667, 0.1721], ["Ga", 0.8333, 1.0, 0.1721], ["Ga", 0.6667, 0.1667, 0.1721], ["Ga", 0.8333, 0.5, 0.1721], ["Ga", 0.0, 0.8333, 0.1721], ["Ga", 1.0, 0.3333, 0.1721], ["N", 0.0, 0.5, 0.1862], ["N", 0.1667, 0.8333, 0.1862], ["N", 0.0, 0.0, 0.1862], ["N", 0.1667, 0.3333, 0.1862], ["N", 0.3333, 0.6667, 0.1862], ["N", 0.3333, 0.1667, 0.1862], ["N", 0.5, 0.5, 0.1862], ["N", 0.6667, 0.8333, 0.1862], ["N", 0.5, 0.0, 0.1862], ["N", 0.6667, 0.3333, 0.1862], ["N", 0.8333, 0.6667, 0.1862], ["N", 0.8333, 0.1667, 0.1862], ["Ga", 0.0, 0.5, 0.2294], ["Ga", 0.1667, 0.8333, 0.2294], ["Ga", 0.0, 0.0, 0.2294], ["Ga", 0.1667, 0.3333, 0.2294], ["Ga", 0.3333, 0.6667, 0.2294], ["Ga", 0.3333, 0.1667, 0.2294], ["Ga", 0.5, 0.5, 0.2294], ["Ga", 0.6667, 0.8333, 0.2294], ["Ga", 0.5, 0.0, 0.2294], ["Ga", 0.6667, 0.3333, 0.2294], ["Ga", 0.8333, 0.6667, 0.2294], ["Ga", 0.8333, 0.1667, 0.2294], ["N", 0.1667, 0.6667, 0.2435], ["N", 0.3333, 1.0, 0.2435], ["N", 0.1667, 0.1667, 0.2435], ["N", 0.3333, 0.5, 0.2435], ["N", 0.5, 0.8333, 0.2435], ["N", 0.5, 0.3333, 0.2435], ["N", 0.6667, 0.6667, 0.2435], ["N", 0.8333, 1.0, 0.2435], ["N", 0.6667, 0.1667, 0.2435], ["N", 0.8333, 0.5, 0.2435], ["N", 0.0, 0.8333, 0.2435], ["N", 1.0, 0.3333, 0.2435], ["H", 0.3333, 1.0, 0.2661], ["H", 0.1667, 0.1667, 0.2661], ["H", 0.3333, 0.5, 0.2661], ["H", 0.5, 0.8333, 0.2661], ["H", 0.6667, 0.6667, 0.2661], ["H", 0.6667, 0.1667, 0.2661], ["H", 0.8333, 0.5, 0.2661], ["H", 0.0, 0.8333, 0.2661], ["H", 1.0, 0.3333, 0.2661], ["Hf", 0.2276, 0.8268, 0.8776], ["O", 0.6785, 0.3566, 0.6602], ["O", 0.6296, 0.0191, 0.9067], ["O", 0.1287, 0.3027, 0.6597], ["O", 0.3468, 0.9555, 0.9107], ["Hf", 0.5053, 0.782, 0.7555], ["Hf", 0.4934, 0.831, 0.9375], ["O", 0.5031, 0.4681, 0.9586], ["O", 0.1231, 0.6539, 0.8988], ["O", 0.4875, 0.8292, 0.7984], ["O", 0.9982, 0.5168, 0.9589], ["O", 0.8132, 0.3447, 0.8537], ["Zr", 0.3111, 0.6764, 0.819], ["O", 0.4915, 0.1121, 0.8252], ["O", 0.7245, 0.5446, 0.7599], ["O", 0.3559, 0.8146, 0.8508], ["Zr", 0.1407, 0.129, 0.7449], ["O", 0.0616, 0.2445, 0.725], ["O", 0.9092, 0.8293, 0.7997], ["O", 0.6822, 0.984, 0.7646], ["O", 0.6173, 0.6944, 0.7669], ["O", 0.5599, 0.8515, 0.7128], ["O", 0.3086, 0.1134, 0.66], ["O", 0.3355, 0.696, 0.9602], ["O", 0.8349, 0.6066, 0.9027], ["Hf", 0.9154, 0.8451, 0.6893], ["O", 0.0865, 0.8434, 0.6997], ["O", 0.6916, 0.3367, 0.9065], ["O", 0.9357, 0.1529, 0.8957], ["O", 0.4838, 0.9852, 0.6578], ["O", 0.815, 0.1676, 0.6577], ["Hf", 0.2146, 0.0155, 0.9326], ["Zr", 0.9383, 0.3665, 0.822], ["Hf", 0.8691, 0.4814, 0.7547], ["O", 0.8866, 0.5398, 0.7102], ["Hf", 0.7246, 0.4463, 0.8684], ["O", 0.292, 0.4005, 0.8894], ["Zr", 0.0386, 0.0315, 0.8126], ["O", 0.6391, 0.3067, 0.9598], ["O", 0.1802, 0.3262, 0.9562], ["Hf", 0.4835, 0.5923, 0.8772], ["O", 0.9948, 0.7136, 0.7618], ["Hf", 0.5154, 0.1881, 0.7415], ["O", 0.4526, 0.7146, 0.9011], ["O", 0.2891, 0.3376, 0.7562], ["Hf", 0.7526, 0.9861, 0.8785], ["O", 0.5504, 0.4854, 0.9035], ["O", 0.8513, 0.1688, 0.9605], ["Hf", 0.3498, 0.3363, 0.9288], ["Hf", 0.7001, 0.5009, 0.6864], ["Hf", 0.0087, 0.6953, 0.8114], ["O", 0.506, 0.009, 0.9598], ["Hf", 0.9097, 0.7917, 0.8735], ["O", 0.4407, 0.0133, 0.7664], ["Zr", 0.9989, 0.1626, 0.9394], ["O", 0.3082, 0.6148, 0.7726], ["O", 0.2097, 0.79, 0.7952], ["O", 0.0918, 0.8403, 0.8469], ["O", 0.8538, 0.6723, 0.6613], ["O", 0.6432, 0.8271, 0.9584], ["Hf", 0.601, 0.0337, 0.806], ["O", 0.9972, 0.1215, 0.7787], ["Hf", 0.6481, 0.0226, 0.6845], ["O", 0.8451, 0.6298, 0.8456], ["Zr", 0.5125, 0.4773, 0.752], ["O", 0.1214, 0.4991, 0.7086], ["Zr", 0.0162, 0.6641, 0.9335], ["O", 0.6618, 0.8551, 0.6617], ["O", 0.3585, 0.6513, 0.661], ["O", 0.6929, 0.008, 0.8409], ["O", 0.5183, 0.0853, 0.7061], ["O", 0.9501, 0.9367, 0.7329], ["Zr", 0.9906, 0.307, 0.6835], ["O", 0.7944, 0.2027, 0.7973], ["O", 0.3091, 0.1687, 0.9626], ["O", 0.7227, 0.2798, 0.7485], ["O", 0.0643, 0.8639, 0.9044], ["O", 0.0971, 0.5734, 0.8288], ["O", 0.81, 0.1527, 0.7116], ["O", 0.9718, 0.9872, 0.6601], ["O", 0.2277, 0.1676, 0.8372], ["Zr", 0.8554, 0.1689, 0.7553], ["O", 0.163, 0.1518, 0.9114], ["Zr", 0.1985, 0.4561, 0.7442], ["O", 0.0066, 0.4871, 0.66], ["Hf", 0.5588, 0.1473, 0.9255], ["O", 0.4848, 0.304, 0.7777], ["O", 0.7154, 0.7832, 0.8787], ["Zr", 0.5115, 0.6767, 0.6851], ["O", 0.2607, 0.7894, 0.7218], ["O", 0.4203, 0.5753, 0.7259], ["O", 0.2042, 0.8015, 0.6579], ["O", 0.7311, 0.6957, 0.7112], ["O", 0.5462, 0.3778, 0.7188], ["Hf", 0.826, 0.7575, 0.7579], ["Hf", 0.4251, 0.2389, 0.8196], ["O", 0.0469, 0.2718, 0.8363], ["Zr", 0.2285, 0.8839, 0.7569], ["O", 0.5509, 0.5336, 0.663], ["Hf", 0.6771, 0.4815, 0.9361], ["O", 0.1769, 0.0321, 0.7813], ["O", 0.9568, 0.992, 0.8565], ["O", 0.8743, 0.495, 0.7991], ["O", 0.4012, 0.5778, 0.8379], ["O", 0.4154, 0.2043, 0.9147], ["O", 0.1484, 0.8386, 0.9591], ["O", 0.5491, 0.3908, 0.8454], ["Hf", 0.3187, 0.9806, 0.6849], ["O", 0.0044, 0.3971, 0.7644], ["Zr", 0.09, 0.6544, 0.6903], ["Zr", 0.1269, 0.2236, 0.8702], ["O", 0.8284, 0.6385, 0.9593], ["O", 0.0145, 0.0076, 0.9582], ["O", 0.2872, 0.076, 0.7275]]}, "structure_after_r2scan": {"lattice_angstrom": [[9.567, 5.524, 0.0], [-9.567, 5.524, 0.0], [0.0, 0.0, 45.284]], "sites_fractional": [["Ga", 0.0004, 0.4989, 0.6189], ["Ga", 0.1722, 0.8307, 0.6184], ["Ga", 0.0009, 0.003, 0.6201], ["Ga", 0.1658, 0.3315, 0.62], ["Ga", 0.3359, 0.6657, 0.6208], ["Ga", 0.3309, 0.1629, 0.6206], ["Ga", 0.5055, 0.5026, 0.6213], ["Ga", 0.6695, 0.8399, 0.6199], ["Ga", 0.4968, 0.9982, 0.6174], ["Ga", 0.6678, 0.3338, 0.6203], ["Ga", 0.8388, 0.6698, 0.6194], ["Ga", 0.8324, 0.1674, 0.6171], ["N", 0.1693, 0.6628, 0.6051], ["N", 0.3323, 0.9995, 0.6042], ["N", 0.1674, 0.1667, 0.6058], ["N", 0.3363, 0.4979, 0.6068], ["N", 0.5003, 0.8321, 0.6051], ["N", 0.4989, 0.3331, 0.607], ["N", 0.6709, 0.6714, 0.6065], ["N", 0.8345, 0.0014, 0.6047], ["N", 0.6643, 0.1675, 0.6048], ["N", 0.8347, 0.5016, 0.6054], ["N", 0.0055, 0.836, 0.6061], ["N", 0.0007, 0.3338, 0.6046], ["Ga", 0.1674, 0.6659, 0.5622], ["Ga", 0.3331, 0.0003, 0.5618], ["Ga", 0.1669, 0.1667, 0.5627], ["Ga", 0.3339, 0.4996, 0.5631], ["Ga", 0.4999, 0.8327, 0.5623], ["Ga", 0.4995, 0.3333, 0.5632], ["Ga", 0.6671, 0.6674, 0.5628], ["Ga", 0.8334, 0.9997, 0.562], ["Ga", 0.6662, 0.1672, 0.562], ["Ga", 0.8335, 0.5002, 0.5624], ["Ga", 0.0009, 0.834, 0.5626], ["Ga", 0.0006, 0.3338, 0.562], ["N", 0.0, 0.5, 0.5481], ["N", 0.1667, 0.8333, 0.5481], ["N", 0.0, 0.0, 0.5481], ["N", 0.1667, 0.3333, 0.5481], ["N", 0.3333, 0.6667, 0.5481], ["N", 0.3333, 0.1667, 0.5481], ["N", 0.5, 0.5, 0.5481], ["N", 0.6667, 0.8333, 0.5481], ["N", 0.5, 0.0, 0.5481], ["N", 0.6667, 0.3333, 0.5481], ["N", 0.8333, 0.6667, 0.5481], ["N", 0.8333, 0.1667, 0.5481], ["Ga", 0.0, 0.5, 0.5049], ["Ga", 0.1667, 0.8333, 0.5049], ["Ga", 0.0, 0.0, 0.5049], ["Ga", 0.1667, 0.3333, 0.5049], ["Ga", 0.3333, 0.6667, 0.5049], ["Ga", 0.3333, 0.1667, 0.5049], ["Ga", 0.5, 0.5, 0.5049], ["Ga", 0.6667, 0.8333, 0.5049], ["Ga", 0.5, 0.0, 0.5049], ["Ga", 0.6667, 0.3333, 0.5049], ["Ga", 0.8333, 0.6667, 0.5049], ["Ga", 0.8333, 0.1667, 0.5049], ["N", 0.1667, 0.6667, 0.4907], ["N", 0.3333, 1.0, 0.4907], ["N", 0.1667, 0.1667, 0.4907], ["N", 0.3333, 0.5, 0.4907], ["N", 0.5, 0.8333, 0.4907], ["N", 0.5, 0.3333, 0.4907], ["N", 0.6667, 0.6667, 0.4907], ["N", 0.8333, 1.0, 0.4907], ["N", 0.6667, 0.1667, 0.4907], ["N", 0.8333, 0.5, 0.4907], ["N", 0.0, 0.8333, 0.4907], ["N", 1.0, 0.3333, 0.4907], ["Ga", 0.1667, 0.6667, 0.4475], ["Ga", 0.3333, 1.0, 0.4475], ["Ga", 0.1667, 0.1667, 0.4475], ["Ga", 0.3333, 0.5, 0.4475], ["Ga", 0.5, 0.8333, 0.4475], ["Ga", 0.5, 0.3333, 0.4475], ["Ga", 0.6667, 0.6667, 0.4475], ["Ga", 0.8333, 1.0, 0.4475], ["Ga", 0.6667, 0.1667, 0.4475], ["Ga", 0.8333, 0.5, 0.4475], ["Ga", 0.0, 0.8333, 0.4475], ["Ga", 1.0, 0.3333, 0.4475], ["N", 0.0, 0.5, 0.4334], ["N", 0.1667, 0.8333, 0.4334], ["N", 0.0, 0.0, 0.4334], ["N", 0.1667, 0.3333, 0.4334], ["N", 0.3333, 0.6667, 0.4334], ["N", 0.3333, 0.1667, 0.4334], ["N", 0.5, 0.5, 0.4334], ["N", 0.6667, 0.8333, 0.4334], ["N", 0.5, 0.0, 0.4334], ["N", 0.6667, 0.3333, 0.4334], ["N", 0.8333, 0.6667, 0.4334], ["N", 0.8333, 0.1667, 0.4334], ["Ga", 0.0, 0.5, 0.3902], ["Ga", 0.1667, 0.8333, 0.3902], ["Ga", 0.0, 0.0, 0.3902], ["Ga", 0.1667, 0.3333, 0.3902], ["Ga", 0.3333, 0.6667, 0.3902], ["Ga", 0.3333, 0.1667, 0.3902], ["Ga", 0.5, 0.5, 0.3902], ["Ga", 0.6667, 0.8333, 0.3902], ["Ga", 0.5, 0.0, 0.3902], ["Ga", 0.6667, 0.3333, 0.3902], ["Ga", 0.8333, 0.6667, 0.3902], ["Ga", 0.8333, 0.1667, 0.3902], ["N", 0.1667, 0.6667, 0.376], ["N", 0.3333, 1.0, 0.376], ["N", 0.1667, 0.1667, 0.376], ["N", 0.3333, 0.5, 0.376], ["N", 0.5, 0.8333, 0.376], ["N", 0.5, 0.3333, 0.376], ["N", 0.6667, 0.6667, 0.376], ["N", 0.8333, 1.0, 0.376], ["N", 0.6667, 0.1667, 0.376], ["N", 0.8333, 0.5, 0.376], ["N", 0.0, 0.8333, 0.376], ["N", 1.0, 0.3333, 0.376], ["H", 0.3333, 1.0, 0.3535], ["H", 0.1667, 0.1667, 0.3535], ["H", 0.3333, 0.5, 0.3535], ["H", 0.5, 0.8333, 0.3535], ["H", 0.6667, 0.6667, 0.3535], ["H", 0.6667, 0.1667, 0.3535], ["H", 0.8333, 0.5, 0.3535], ["H", 0.0, 0.8333, 0.3535], ["H", 1.0, 0.3333, 0.3535], ["Ga", 0.9985, 0.4999, 0.999], ["Ga", 0.1659, 0.8332, 0.0003], ["Ga", 0.9994, 0.9991, 0.9996], ["Ga", 0.1694, 0.3358, 0.9991], ["Ga", 0.3322, 0.6703, 0.9997], ["Ga", 0.3301, 0.1684, 0.0026], ["Ga", 0.4999, 0.4976, 0.9999], ["Ga", 0.6651, 0.8332, 0.9988], ["Ga", 0.5002, 0.0014, 0.0007], ["Ga", 0.6626, 0.328, 0.0005], ["Ga", 0.8319, 0.6636, 0.0], ["Ga", 0.8329, 0.1665, 0.0008], ["N", 0.1643, 0.6669, 0.0142], ["N", 0.3321, 0.0, 0.0142], ["N", 0.1621, 0.1677, 0.015], ["N", 0.3346, 0.5021, 0.0129], ["N", 0.5006, 0.8354, 0.0146], ["N", 0.4994, 0.3326, 0.0152], ["N", 0.6658, 0.6661, 0.0132], ["N", 0.8325, 0.9979, 0.0138], ["N", 0.6671, 0.166, 0.0147], ["N", 0.83, 0.496, 0.014], ["N", 0.9977, 0.832, 0.0137], ["N", 0.0028, 0.3359, 0.0135], ["Ga", 0.1663, 0.6666, 0.0571], ["Ga", 0.3333, 0.9996, 0.0574], ["Ga", 0.1653, 0.167, 0.0576], ["Ga", 0.3334, 0.5002, 0.0568], ["Ga", 0.5004, 0.8337, 0.0572], ["Ga", 0.5005, 0.3337, 0.0578], ["Ga", 0.6667, 0.667, 0.0568], ["Ga", 0.8331, 0.9993, 0.0569], ["Ga", 0.6668, 0.1667, 0.0576], ["Ga", 0.8331, 0.4994, 0.057], ["Ga", 0.9995, 0.8333, 0.0571], ["Ga", 0.001, 0.3343, 0.0568], ["N", 0.0, 0.5, 0.0715], ["N", 0.1667, 0.8333, 0.0715], ["N", 0.0, 0.0, 0.0715], ["N", 0.1667, 0.3333, 0.0715], ["N", 0.3333, 0.6667, 0.0715], ["N", 0.3333, 0.1667, 0.0715], ["N", 0.5, 0.5, 0.0715], ["N", 0.6667, 0.8333, 0.0715], ["N", 0.5, 0.0, 0.0715], ["N", 0.6667, 0.3333, 0.0715], ["N", 0.8333, 0.6667, 0.0715], ["N", 0.8333, 0.1667, 0.0715], ["Ga", 0.0, 0.5, 0.1147], ["Ga", 0.1667, 0.8333, 0.1147], ["Ga", 0.0, 0.0, 0.1147], ["Ga", 0.1667, 0.3333, 0.1147], ["Ga", 0.3333, 0.6667, 0.1147], ["Ga", 0.3333, 0.1667, 0.1147], ["Ga", 0.5, 0.5, 0.1147], ["Ga", 0.6667, 0.8333, 0.1147], ["Ga", 0.5, 0.0, 0.1147], ["Ga", 0.6667, 0.3333, 0.1147], ["Ga", 0.8333, 0.6667, 0.1147], ["Ga", 0.8333, 0.1667, 0.1147], ["N", 0.1667, 0.6667, 0.1288], ["N", 0.3333, 1.0, 0.1288], ["N", 0.1667, 0.1667, 0.1288], ["N", 0.3333, 0.5, 0.1288], ["N", 0.5, 0.8333, 0.1288], ["N", 0.5, 0.3333, 0.1288], ["N", 0.6667, 0.6667, 0.1288], ["N", 0.8333, 1.0, 0.1288], ["N", 0.6667, 0.1667, 0.1288], ["N", 0.8333, 0.5, 0.1288], ["N", 0.0, 0.8333, 0.1288], ["N", 1.0, 0.3333, 0.1288], ["Ga", 0.1667, 0.6667, 0.1721], ["Ga", 0.3333, 1.0, 0.1721], ["Ga", 0.1667, 0.1667, 0.1721], ["Ga", 0.3333, 0.5, 0.1721], ["Ga", 0.5, 0.8333, 0.1721], ["Ga", 0.5, 0.3333, 0.1721], ["Ga", 0.6667, 0.6667, 0.1721], ["Ga", 0.8333, 1.0, 0.1721], ["Ga", 0.6667, 0.1667, 0.1721], ["Ga", 0.8333, 0.5, 0.1721], ["Ga", 0.0, 0.8333, 0.1721], ["Ga", 1.0, 0.3333, 0.1721], ["N", 0.0, 0.5, 0.1862], ["N", 0.1667, 0.8333, 0.1862], ["N", 0.0, 0.0, 0.1862], ["N", 0.1667, 0.3333, 0.1862], ["N", 0.3333, 0.6667, 0.1862], ["N", 0.3333, 0.1667, 0.1862], ["N", 0.5, 0.5, 0.1862], ["N", 0.6667, 0.8333, 0.1862], ["N", 0.5, 0.0, 0.1862], ["N", 0.6667, 0.3333, 0.1862], ["N", 0.8333, 0.6667, 0.1862], ["N", 0.8333, 0.1667, 0.1862], ["Ga", 0.0, 0.5, 0.2294], ["Ga", 0.1667, 0.8333, 0.2294], ["Ga", 0.0, 0.0, 0.2294], ["Ga", 0.1667, 0.3333, 0.2294], ["Ga", 0.3333, 0.6667, 0.2294], ["Ga", 0.3333, 0.1667, 0.2294], ["Ga", 0.5, 0.5, 0.2294], ["Ga", 0.6667, 0.8333, 0.2294], ["Ga", 0.5, 0.0, 0.2294], ["Ga", 0.6667, 0.3333, 0.2294], ["Ga", 0.8333, 0.6667, 0.2294], ["Ga", 0.8333, 0.1667, 0.2294], ["N", 0.1667, 0.6667, 0.2435], ["N", 0.3333, 1.0, 0.2435], ["N", 0.1667, 0.1667, 0.2435], ["N", 0.3333, 0.5, 0.2435], ["N", 0.5, 0.8333, 0.2435], ["N", 0.5, 0.3333, 0.2435], ["N", 0.6667, 0.6667, 0.2435], ["N", 0.8333, 1.0, 0.2435], ["N", 0.6667, 0.1667, 0.2435], ["N", 0.8333, 0.5, 0.2435], ["N", 0.0, 0.8333, 0.2435], ["N", 1.0, 0.3333, 0.2435], ["H", 0.3333, 1.0, 0.2661], ["H", 0.1667, 0.1667, 0.2661], ["H", 0.3333, 0.5, 0.2661], ["H", 0.5, 0.8333, 0.2661], ["H", 0.6667, 0.6667, 0.2661], ["H", 0.6667, 0.1667, 0.2661], ["H", 0.8333, 0.5, 0.2661], ["H", 0.0, 0.8333, 0.2661], ["H", 1.0, 0.3333, 0.2661], ["Hf", 0.2295, 0.8337, 0.8781], ["O", 0.6787, 0.3618, 0.6602], ["O", 0.6315, 0.0239, 0.9064], ["O", 0.1304, 0.3129, 0.6599], ["O", 0.3478, 0.9661, 0.9107], ["Hf", 0.5059, 0.7942, 0.7552], ["Hf", 0.4981, 0.8367, 0.9377], ["O", 0.5033, 0.4698, 0.9591], ["O", 0.1258, 0.6608, 0.8993], ["O", 0.491, 0.8411, 0.7983], ["O", 0.0004, 0.5224, 0.9589], ["O", 0.828, 0.3576, 0.853], ["Zr", 0.3155, 0.6895, 0.8189], ["O", 0.4977, 0.129, 0.8257], ["O", 0.7281, 0.5604, 0.76], ["O", 0.3589, 0.8253, 0.8511], ["Zr", 0.1402, 0.1408, 0.7442], ["O", 0.0602, 0.2565, 0.7247], ["O", 0.9113, 0.8464, 0.8004], ["O", 0.681, 0.9965, 0.7638], ["O", 0.6201, 0.7089, 0.7666], ["O", 0.5621, 0.8617, 0.7125], ["O", 0.3101, 0.1209, 0.6602], ["O", 0.3401, 0.7026, 0.9604], ["O", 0.8344, 0.6096, 0.902], ["Hf", 0.9115, 0.8506, 0.6891], ["O", 0.0844, 0.8519, 0.6993], ["O", 0.6887, 0.3402, 0.9052], ["O", 0.9379, 0.1632, 0.8953], ["O", 0.4849, 0.9931, 0.658], ["O", 0.8176, 0.1733, 0.6575], ["Hf", 0.2126, 0.0212, 0.9328], ["Zr", 0.9466, 0.3752, 0.8201], ["Hf", 0.8698, 0.4943, 0.755], ["O", 0.886, 0.5518, 0.7106], ["Hf", 0.7336, 0.4531, 0.8674], ["O", 0.2909, 0.4081, 0.8889], ["Zr", 0.0395, 0.0527, 0.8128], ["O", 0.6413, 0.3108, 0.9594], ["O", 0.1797, 0.3303, 0.9565], ["Hf", 0.488, 0.6034, 0.877], ["O", 0.9971, 0.7272, 0.7628], ["Hf", 0.516, 0.2006, 0.7412], ["O", 0.4511, 0.7201, 0.9011], ["O", 0.2893, 0.3476, 0.7551], ["Hf", 0.7558, 0.9953, 0.8776], ["O", 0.5467, 0.4952, 0.9045], ["O", 0.8513, 0.1722, 0.9607], ["Hf", 0.3509, 0.3445, 0.9284], ["Hf", 0.6995, 0.5074, 0.686], ["Hf", 0.0122, 0.7052, 0.8118], ["O", 0.508, 0.0133, 0.9595], ["Hf", 0.9105, 0.7988, 0.8733], ["O", 0.443, 0.0295, 0.7674], ["Zr", 0.9987, 0.1694, 0.9392], ["O", 0.3089, 0.6269, 0.7725], ["O", 0.2137, 0.8052, 0.7961], ["O", 0.0932, 0.8445, 0.8481], ["O", 0.856, 0.678, 0.6611], ["O", 0.6474, 0.8319, 0.9585], ["Hf", 0.6012, 0.046, 0.8057], ["O", 0.995, 0.1331, 0.7773], ["Hf", 0.649, 0.0321, 0.6844], ["O", 0.8467, 0.6394, 0.8451], ["Zr", 0.5169, 0.4915, 0.7518], ["O", 0.1204, 0.5113, 0.7091], ["Zr", 0.0166, 0.669, 0.9336], ["O", 0.6654, 0.8633, 0.6615], ["O", 0.3645, 0.6588, 0.6608], ["O", 0.6942, 0.0187, 0.8405], ["O", 0.5192, 0.0948, 0.7066], ["O", 0.9463, 0.944, 0.7324], ["Zr", 0.9908, 0.3165, 0.6833], ["O", 0.7923, 0.2138, 0.7968], ["O", 0.3087, 0.1704, 0.9628], ["O", 0.7235, 0.2935, 0.7486], ["O", 0.0619, 0.8677, 0.9051], ["O", 0.1011, 0.5818, 0.8281], ["O", 0.8087, 0.1664, 0.7113], ["O", 0.973, 0.9924, 0.6599], ["O", 0.231, 0.1776, 0.8375], ["Zr", 0.8536, 0.1812, 0.7548], ["O", 0.1639, 0.1587, 0.911], ["Zr", 0.2004, 0.4681, 0.7441], ["O", 0.0056, 0.4951, 0.6601], ["Hf", 0.5584, 0.152, 0.9251], ["O", 0.4872, 0.3191, 0.7781], ["O", 0.7142, 0.7902, 0.878], ["Zr", 0.5176, 0.6857, 0.6853], ["O", 0.2614, 0.8046, 0.7225], ["O", 0.4213, 0.5872, 0.726], ["O", 0.2056, 0.8087, 0.6582], ["O", 0.7221, 0.6993, 0.7095], ["O", 0.5481, 0.3885, 0.719], ["Hf", 0.8301, 0.7741, 0.7595], ["Hf", 0.429, 0.2532, 0.82], ["O", 0.0424, 0.2626, 0.8338], ["Zr", 0.2302, 0.8985, 0.7579], ["O", 0.5514, 0.5388, 0.6625], ["Hf", 0.6758, 0.4844, 0.9354], ["O", 0.1748, 0.0459, 0.781], ["O", 0.9569, 0.998, 0.8568], ["O", 0.8769, 0.5056, 0.7992], ["O", 0.4026, 0.5881, 0.8378], ["O", 0.4182, 0.2155, 0.9151], ["O", 0.1493, 0.8432, 0.9591], ["O", 0.5558, 0.403, 0.8458], ["Hf", 0.3193, 0.9885, 0.6853], ["O", 0.006, 0.4091, 0.7653], ["Zr", 0.0879, 0.6636, 0.6904], ["Zr", 0.1288, 0.2325, 0.8705], ["O", 0.8273, 0.6402, 0.9589], ["O", 0.0145, 0.0144, 0.9581], ["O", 0.2879, 0.0864, 0.7276]]}, "definitions": "The barrier for holes is the channel's valence edge less the insulator's, and that for electrons is the insulator's conduction edge less the channel's. By our own rule, the glass's valence edge passes over one filled level for every 20 anions, which in oxides usually puts it 0.2 to 0.7 eV under the highest, and with nitrogen can put it further. Its conduction edge passes over up to as many empty levels that are spread over fewer than ten atoms.", "run_times": ["r²SCAN and HSE06 on the channel's crystal (4 atoms): 11 s on 16 vCPUs (Intel Xeon).", "melt, quench and vibrations of the glass with PET-MAD, 6 runs (99 atoms): 1,323 to 3,395 s each on 4 vCPUs (AMD EPYC, Intel Xeon).", "r²SCAN relaxation of the glass in the DFT code, 6 runs (99 atoms): 97 to 280 s each on 16 vCPUs (AMD EPYC, Intel Xeon).", "levels of the glass in the DFT code, once with HSE06 and twice with dielectric-dependent PBE0, 6 runs (99 atoms): 339 to 911 s each on 16 vCPUs (AMD EPYC, Intel Xeon).", "melt and quench of the insulator on the channel with PET-MAD, 10 runs (282 atoms): 814 to 1,412 s each on 16 vCPUs (AMD EPYC, Intel Xeon).", "r²SCAN relaxation of the stack in the DFT code, 10 runs (372 atoms): 387 to 1,200 s each on 16 vCPUs (AMD EPYC, Intel Xeon)."]}